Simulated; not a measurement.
{"formula": "ScRhZn", "space_group": "P-62m", "property": "orbital make-up of the electronic states", "method": {"name": "r²SCAN, with Löwdin's projections of the states", "program": "our DFT code", "known_error": "In our tests on 61 crystals, our DFT code and VASP agreed within 0.05 eV on a centre and 1 point on a share nine times in ten, but another choice of orbitals often changes a share by 10 to 60% of itself, and typically moves a centre by 0.1 eV, or by 0.3 for an early metal's d and 0.7 for a metal's p."}, "notes": ["Our DFT code projects the states on free atoms' orbitals, made orthogonal by Löwdin's method, and our own script averages over energy, so counts and shares are approximate.", "A shell's centre is the mean energy of the middle 80% of its filled states, over all its element's atoms, and its marks are the means around their 10% and 90% points. Its count includes its share of the bonds, so a formally empty shell has one too.", "In our tests against measurement (in arXiv:1505.05245 and arXiv:2007.11150), r²SCAN put the d states of Zn and Cd 1.6 to 3.2 eV too high.", "Energies are from the Fermi level, and states are counted down to −12 eV, or −17 for Sc 3d and Zn 3d. A shell may have gaps between its marks, so its centre is a mean and needn't be a level. Weight in a distant band can pull a mark far out, and the centre too.", "Densities of states are of both spins, and are converged to about 5%, except beside narrow peaks and in dips. Those at the Fermi level are averaged over about 0.1 eV, so beside a steep edge they take in its tail.", "The rest of the states lies in shells that aren't named, such as most elements' outer s, or in no orbital, as between the atoms. Most metals' empty p shells aren't projected on, so their neighbours' counts and shares take in part of that weight.", "The d shell of Sc is wide enough to take in part of the neighbours' states, so its weight in the filled states and at the Fermi level can be too high."], "caution": "The crystal's structure or ground state is in some doubt; see the notes after the results.", "values": {"filled_shells": {"Sc 3d": {"electrons_per_atom": 1.9, "centre_eV": -2.32, "lower_mark_eV": -5.0, "upper_mark_eV": -0.4}, "Rh 4d": {"electrons_per_atom": 8.6, "centre_eV": -2.65, "lower_mark_eV": -4.1, "upper_mark_eV": -1.6}, "Zn 3d": {"electrons_per_atom": 10.0, "centre_eV": -7.41, "lower_mark_eV": -7.6, "upper_mark_eV": -7.2}}, "states_at_the_fermi_level_per_eV_per_atom": 0.67, "mean_states_per_eV_per_atom_in_ranges_from_the_fermi_level": {"−1.5 to 0 eV": 0.44, "−0.3 to 0 eV": 0.4, "0 to 0.3 eV": 0.86, "0 to 1.5 eV": 0.66}, "shares_at_the_fermi_level_percent": {"Sc 3d": 46, "Rh 4d": 19, "the rest": 35}, "states_at_the_fermi_level_per_eV_per_atom_of_its_element": {"Sc 3d": 0.92, "Rh 4d": 0.37, "Zn 3d": 0.009}}, "structure": {"cell": {"a": 7.29, "c": 3.18}, "sites": [["Sc", "3f", 0.3843, 0, 0], ["Rh", "1a", 0, 0, 0], ["Rh", "2d", "1/3", "2/3", 0.5], ["Zn", "3g", 0.7186, 0, 0.5]], "relaxed_in": "r²SCAN", "starting_structure": "a calculated one from the Alexandria database"}, "ground_state": {"method": "r²SCAN", "program": "our DFT code", "energy_above_hull_meV_per_atom": 87, "magnetic_order": "none"}, "notes_on_the_results": {"notes": ["Within 1.5 eV of the Fermi level the density of states, per eV and atom and averaged over about 0.1 eV, is highest (0.90) at +0.70 eV. It stays above half of that from −0.13 to +0.97 eV. Within 1.5 eV of the Fermi level it is lowest (0.29) at −0.30 eV.", "The remaining notes are on the crystal's structure and ground state.", "Another structure of this formula, one built by analogy with a form of LuRhZn, in space group Pnma, lies 15 meV per atom below the crystal."]}, "run_times": {"this_property": ["Our DFT code, r²SCAN single point with density of states (9 atoms, 396 k-points, 2,541-point k-mesh for the density of states): 15 s on 16 vCPUs (AMD EPYC)."]}}